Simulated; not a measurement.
{"formula": "Ca2CdTeO6", "space_group": "P2_1/c", "property": "elastic stiffness", "method": {"name": "r²SCAN, from the stresses under strains of about 1% with the atoms relaxed, at 0 K", "program": "dft", "known_error": "In our tests of r²SCAN on semiconductors and insulators without moments, the bulk modulus was typically 6% from the measured one (167 crystals), and the shear modulus 4%, mostly too high (57)."}, "notes": ["The constants are the independent ones, in Voigt's notation, with x along a and y in the plane of a and b.", "The first three moduli are a polycrystal's, as Hill's means of Reuss's and Voigt's bounds, and they give the sound speeds and the Debye temperature. The hydrostatic bulk modulus is a single crystal's, in the limit of zero pressure. The minimum conductivity is Cahill's estimate of what vibrations alone would carry in the same solid fully disordered, at high temperature, and isn't the crystal's.", "An elastically stable crystal can still have unstable vibrations.", "The values leave out spin–orbit coupling.", "The remaining notes are on the crystal's structure and ground state.", "The gap in r²SCAN is typically 20 to 30% too narrow, by our tests."], "values": {"bulk_modulus_GPa": 134, "shear_modulus_GPa": 57.6, "young_modulus_GPa": 151, "poisson_ratio": 0.31, "elastically_stable": true, "elastic_constants_GPa": {"C11": 208, "C12": 98.2, "C13": 91.5, "C22": 237, "C23": 99.5, "C33": 188, "C44": 72.0, "C55": 56.4, "C66": 50.7, "C15": -0.1, "C25": -8.7, "C35": 14.8, "C46": -1.6}, "density_g_per_cm3": 5.4, "hydrostatic_bulk_modulus_GPa": 133, "bulk_modulus_bounds_GPa": [133, 135], "shear_modulus_bounds_GPa": [56.4, 58.7], "universal_anisotropy_index": 0.22, "bulk_over_shear_modulus": 2.32, "young_moduli_along_x_y_z_GPa": [150, 165, 125], "linear_compressibilities_along_x_y_z_per_TPa": [2.56, 1.82, 3.16], "longitudinal_sound_speed_km_per_s": 6.24, "transverse_sound_speed_km_per_s": 3.26, "mean_sound_speed_km_per_s": 3.65, "debye_temperature_K": 465, "minimum_lattice_thermal_conductivity_W_per_m_K": 1.3}, "structure": {"cell": {"a": 5.541, "b": 5.798, "c": 9.644, "beta": 124.38}, "sites": [["Ca", "4e", 0.2279, 0.058, 0.7452], ["Cd", "2a", 0, 0, 0], ["Te", "2d", 0.5, 0, 0.5], ["O", "4e", 0.1656, 0.1772, 0.4503], ["O", "4e", 0.2608, 0.7247, 0.4296], ["O", "4e", 0.3885, 0.0547, 0.2733]], "relaxed_in": "r²SCAN", "starting_structure": "a calculated one from the Open Quantum Materials Database"}, "ground_state": {"method": "r²SCAN", "program": "dft", "energy_above_hull_meV_per_atom": 0, "magnetic_order": "none"}, "run_times": {"this_property": ["r²SCAN relaxation in a fixed cell for the elastic constants, 9 runs (20 atoms, 72 k-points): from 10 s (4 steps) to 27 s (5 steps) on 16 vCPUs (AMD EPYC), summing to 2.6 min."]}}